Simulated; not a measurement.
{"material": "A free film of monoclinic (P2₁/c) Hf0.5Zr0.5O2 with (-111) faces, 5 layers of cations thick, at its crystal's own lattice, with 4 × (O added as a peroxide) on each face of the cell", "series": ["A free film of monoclinic (P2₁/c) Hf0.5Zr0.5O2 with (-111) faces, 5 layers of cations thick, at its crystal's own lattice, with both faces ended alike. What changes is the ending.", "A free film of a compound in the phase monoclinic (P2₁/c) with (-111) faces, 5 layers of cations thick, at its crystal's own lattice, with 4 × (O added as a peroxide) on each face of the cell. What changes is the compound.", "A free film of monoclinic (P2₁/c) Hf0.5Zr0.5O2 with (-111) faces, 5 layers of cations thick, at its crystal's own lattice, with n × (O added as a peroxide) on each face of the cell. What changes is the number n.", "A free film of Hf0.5Zr0.5O2 with faces that come from the fluorite cube's {111}, 5 layers of cations thick, at its crystal's own lattice, with 4 × (O added as a peroxide) on each face of the cell. What changes is the phase and its face."], "method": "Plane-wave PAW DFT in VASP 6.6.1, with static nuclei and a 600 eV cutoff, on a neutral periodic film of Zr10Hf10O48 with 14 Å of vacuum and a dipole correction. It was cut from the crystal's r²SCAN+rVV10 structure (indexed on a cell of 5.107, 5.209 and 5.268 Å at 90.0°, 99.2° and 90.0°), with a face of 6.726 × 7.295 Å at 63.6°. Hf and Zr fill alternate planes, which cross the film. Energies are on a 1×2 k-mesh that is shifted off Γ. Levels are on a 2×2 one with Γ, which can miss a band's edge, and so are HSE06's energies, as differences from r²SCAN+rVV10's. One-shot HSE06 is HSE06's energy and levels on r²SCAN+rVV10's orbitals, without self-consistency. There is no vibrational energy, substrate or electrode. The learned potential PET-MAD, with an electrostatic term of ours, relaxed 1079 arrangements of a face on 1 cut of the crystal, with the inside held, and then 46 whole films. It also relaxed 2 starts made from the forms that like films take at another thickness or strain, in a smaller cell or in a like compound, or from its own with Hf and Zr exchanged. With steps from PET-MAD, r²SCAN+rVV10 relaxed 5 structures, and this is the lowest that keeps the phase. The others ended +0.09, +0.15, +0.23 and +0.26 eV from it. No larger cell was searched, and no other phase unless this film or a like one fell into it. Every atom was free, with no symmetry. The other functionals' values are single points on that structure and on its crystal's. By our own marks, a film keeps its phase if at most a twentieth of its middle layers' bonds break, as few are new, and as vectors they lie within 0.42 Å of the crystal's on average. A bond that moves by over 1.2 Å counts as broken.", "known_errors": ["We have no measured energy for this sort of ending.", "The crystals' ionisation energies in HSE06, one-shot or self-consistent, against 9 from photoemission on oxides and GaN: 7% off on average (our mark is 10%), and 3 are too large in size; the changes between them are 71% off (mark 50%), and 24 of 27 go the right way. This missed our marks.", "A search with twice the effort, from another seed, found a lower form, by over 0.02 J/m², in 3 of 34 films with an ending or moved ions that keep their phase. The largest gain was 0.09 J/m², or 8% of their mean surface energy.", "The records give the forms so found, but a film with no such start may have missed as much.", "In PBEsol, Quantum ESPRESSO's energies for each area differ from VASP's by 1.1% on average, in 82 of our bare films.", "On average over the 306 of our bare Hf0.5Zr0.5O2 films that had both, one-shot HSE06 differs from self-consistent HSE06 by 0.2% in the energy for each area, +0.05 eV (+0.6%) in the ionisation energy and +0.13 eV (+2.4%) in the gap."], "thickness_at_the_crystal's_density_nm": 1.57, "r²SCAN+rVV10_phase": "Of the 50 bonds that its middle has as cut, it has broken 0, and it has made 0 new. As vectors they lie 0.03 Å from the crystal's. The coordination there is 6.8. So it keeps its phase.", "energies": {"about": "The film's energy over that of its crystal and the gases, for the area of its two faces, so it's their mean. The cell takes up 4 O2, as free molecules at 0 K.", "surface_energy_J_per_m2": {"r²SCAN+rVV10": 2.252, "r²SCAN": 2.187, "PBEsol": 1.857, "LDA": 1.616, "one-shot HSE06": 2.276, "spread_as_percent_of_the_main_value": 29}, "the_compound's_usual_phase": "monoclinic (P2₁/c)", "the_film's_energy_over_that_phase's_crystal_and_the_gases_meV_per_cation": {"r²SCAN+rVV10": 617.9, "r²SCAN": 600.2, "PBEsol": 509.6, "LDA": 443.3, "one-shot HSE06": 624.7}, "coverage": "9.10 × (O added as a peroxide) per nm²", "energy_of_the_change_from_the_bare_film_eV": {"for": "each (O added as a peroxide)", "r²SCAN+rVV10": 0.565, "r²SCAN": 0.68, "PBEsol": 0.501, "LDA": 0.188, "one-shot HSE06": 0.819, "methods_agree_on_the_sign": "yes"}}, "r²SCAN+rVV10_stress": {"about": "The film's stress beyond its crystal's, as the mean of its two faces. It's positive where a face would shrink, and x is along the cell's first axis.", "surface_stress_N_per_m": {"xx": -1.52, "yy": -2.26, "xy": 0.21}}, "levels_eV": {"the_top's_vacuum_over_the_bottom's": {"r²SCAN+rVV10": 0.05, "r²SCAN": 0.05, "PBEsol": 0.02, "LDA": 0.01}, "about_the_edges": "Against the vacuum beside each face. The film's own edges are its last filled and first empty levels, wherever in the film they lie. The crystal's edges are those of the bulk, placed by the mean potential at the middle layers' cations, so they leave out surface states and confinement.", "the_film's_own_edges": {"r²SCAN+rVV10": {"top": {"ionisation_energy": 7.47, "electron_affinity": 4.62}, "bottom": {"ionisation_energy": 7.43, "electron_affinity": 4.57}, "gap": 2.85}, "one-shot HSE06": {"top": {"ionisation_energy": 8.36, "electron_affinity": 3.95}, "bottom": {"ionisation_energy": 8.31, "electron_affinity": 3.91}, "gap": 4.41}}, "the_crystal's_edges": {"r²SCAN+rVV10": {"top": {"ionisation_energy": 8.9, "electron_affinity": 4.63}, "bottom": {"ionisation_energy": 8.85, "electron_affinity": 4.58}, "gap": 4.27}, "one-shot HSE06": {"top": {"ionisation_energy": 9.63, "electron_affinity": 4.18}, "bottom": {"ionisation_energy": 9.58, "electron_affinity": 4.13}, "gap": 5.44}}, "change_in_the_crystal's_ionisation_energy_from_the_bare_film_as_the_faces'_mean": {"r²SCAN+rVV10": 1.66, "one-shot HSE06": 1.66, "methods_agree_on_the_sign": "yes"}, "a_triplet's_energy_over_this_state_in_r²SCAN+rVV10": "about 3.5. "}, "r²SCAN+rVV10_structure": {"about": "Coordinations are Hoppe's effective ones, with their weighted bond lengths. An anion's charge is Bader's, with its hydrogens'. A face's anions are those down to 1.2 Å under its outer layer of cations.", "space_group_within_0.05_A": "P1", "its_cut_leaves_two_like_faces": true, "the_crystal": {"coordination": 6.7, "bond_A": 2.134, "bader_charge_e": 2.67, "anions": ["4 O on 3 cations at 2.09 Å, -1.31 e", "4 O on 4 cations at 2.20 Å, -1.36 e"]}, "layers_of_cations_from_the_top": {"coordination": [7.5, 6.8, 6.8, 6.8, 7.5], "bond_A": [2.139, 2.136, 2.136, 2.135, 2.144], "bader_charge_e": [2.62, 2.66, 2.67, 2.66, 2.62]}, "spacings_between_them_A": [3.162, 3.14, 3.14, 3.168], "their_changes_from_the_crystal's_percent": [0.5, -0.2, -0.2, 0.7], "each_face's_anions_and_any_foreign_ones_inside": {"top": ["1 O on 3 cations at 2.07 Å, -1.29 e", "2 O on 4 cations at 2.20 Å, -1.35 e", "2 O of a peroxide on 1 cation at 2.02 Å, -0.48 e", "2 O of a peroxide on 2 cations at 2.15 Å, -0.66 e", "4 O of a peroxide on 3 cations at 2.22 Å, -0.74 e"], "bottom": ["1 O on 3 cations at 2.07 Å, -1.29 e", "2 O on 4 cations at 2.21 Å, -1.34 e", "2 O of a peroxide on 1 cation at 2.01 Å, -0.51 e", "2 O of a peroxide on 2 cations at 2.17 Å, -0.64 e", "4 O of a peroxide on 3 cations at 2.22 Å, -0.73 e"]}, "cell_A": [[6.726, 0.0, 0.0], [3.239, 6.537, 0.0], [0.0, 0.0, 31.0]], "fractional_positions": {"O": "0.6327 0.2288 0.7741; 0.0411 0.5089 0.7619; 0.5515 0.9039 0.7462; 0.7710 0.2660 0.7433; 0.1539 0.3402 0.7316; 0.1353 0.9185 0.7264; 0.7194 0.9013 0.7151; 0.3819 0.5369 0.7085; 0.7912 0.5510 0.6815; 0.0980 0.8936 0.6797; 0.3332 0.0840 0.6739; 0.6919 0.2121 0.6614; 0.1008 0.5767 0.6397; 0.4564 0.7229 0.6278; 0.9988 0.2510 0.6210; 0.6936 0.8966 0.6098; 0.4146 0.2673 0.5892; 0.0960 0.9172 0.5798; 0.6548 0.4428 0.5723; 0.0044 0.5745 0.5594; 0.4047 0.9510 0.5390; 0.7591 0.0854 0.5272; 0.3116 0.6131 0.5195; 0.0018 0.2588 0.5079; 0.7224 0.6293 0.4889; 0.4033 0.2802 0.4781; 0.9628 0.8054 0.4709; 0.3130 0.9352 0.4583; 0.7134 0.3105 0.4382; 0.0674 0.4480 0.4259; 0.6193 0.9763 0.4176; 0.3087 0.6212 0.4073; 0.0304 0.9920 0.3871; 0.7161 0.6407 0.3775; 0.2656 0.1687 0.3701; 0.6167 0.3110 0.3580; 0.0209 0.6787 0.3350; 0.3879 0.8063 0.3244; 0.6232 0.9955 0.3189; 0.9228 0.3440 0.3166; 0.3465 0.3431 0.2873; 0.0063 0.9937 0.2846; 0.6042 0.9568 0.2720; 0.5645 0.5470 0.2674; 0.9574 0.5843 0.2552; 0.1666 0.9773 0.2506; 0.6794 0.3777 0.2369; 0.0202 0.7065 0.2259", "Hf": "0.5049 0.2190 0.7161; 0.4608 0.7682 0.6953; 0.8131 0.5832 0.6106; 0.7677 0.1342 0.5975; 0.1178 0.9473 0.5099; 0.0766 0.4971 0.4957; 0.4245 0.3095 0.4089; 0.3862 0.8554 0.3942; 0.7404 0.6670 0.3080; 0.6838 0.2373 0.2935", "Zr": "0.0384 0.6503 0.7054; 0.9660 0.2238 0.6917; 0.3314 0.0377 0.6033; 0.2938 0.5813 0.5890; 0.6422 0.3947 0.5020; 0.6013 0.9434 0.4877; 0.9526 0.7570 0.3995; 0.9071 0.3070 0.3875; 0.2586 0.1194 0.3013; 0.2036 0.6668 0.2787"}}, "run_times": ["a crystal's r²SCAN+rVV10 relaxation in VASP, with steps from PET-MAD (12 atoms): 255 s on 16 vCPUs (AMD EPYC).", "a search of the faces with the learned potential PET-MAD, 5 runs (60 to 68 atoms): 226 to 834 s each on 16 vCPUs (AMD EPYC, Intel Xeon).", "a film's r²SCAN+rVV10 relaxation in VASP, with steps from PET-MAD, 6 runs (60 to 68 atoms): 659 to 1,575 s each on 16 vCPUs (AMD EPYC, Intel Xeon).", "relaxations with the learned potential PET-MAD, 3 runs (60 to 68 atoms): 37 to 43 s each on 8 vCPUs (AMD EPYC, Intel Xeon).", "a film's single points in VASP, in r²SCAN+rVV10, r²SCAN, PBEsol and the LDA, with Bader's charges by critic2, 2 runs (60 to 68 atoms): 1,228 to 1,609 s each on 16 vCPUs (AMD EPYC).", "a film's r²SCAN+rVV10 single point in VASP, as a triplet (68 atoms): 4,391 s on 16 vCPUs (AMD EPYC).", "a film's one-shot HSE06 single point in VASP, after one in r²SCAN+rVV10 (68 atoms): 1,359 s on 32 vCPUs (Intel Xeon).", "a crystal's single points in VASP, in r²SCAN+rVV10, r²SCAN, PBEsol and the LDA, with Bader's charges by critic2 (12 atoms): 233 s on 8 vCPUs (AMD EPYC).", "a crystal's one-shot HSE06 single point in VASP, after one in r²SCAN+rVV10, 2 runs (12 atoms): 210 to 269 s each on 8 vCPUs (AMD EPYC).", "a crystal's single points in VASP, in r²SCAN+rVV10, r²SCAN, PBEsol and the LDA, with Bader's charges by critic2 (12 atoms): 322 s on 16 vCPUs (AMD EPYC).", "a film's one-shot HSE06 single point in VASP, after one in r²SCAN+rVV10 (60 atoms): 1,235 s on 16 vCPUs (Intel Xeon).", "a molecule's r²SCAN+rVV10 relaxation in VASP, with steps from PET-MAD, and its single points in the other functionals (2 atoms): 832 s on 16 vCPUs (AMD EPYC)."]}